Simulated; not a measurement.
{"formula": "CaWO4", "space_group": "I4_1/a", "property": "shifts of the vibrations at Γ with pressure", "method": {"name": "harmonic modes at Γ, from force constants by perturbation theory in r²SCAN, in cells with 2% less and more volume, with the shape and atoms relaxed", "program": "The DFT code, with our own scripts for the modes and their slopes", "known_error": "In our tests on 14 insulators without moments, half of 62 measured slopes, all under 10 cm⁻¹ per GPa, were met within 0.4, and nine in ten within 1.1."}, "notes": ["Those differ slightly, which adds to the error of any difference between the runs, and can by itself fail a check.", "A Grüneisen parameter is −d ln ν/d ln V, and a slope is that times the frequency over the bulk modulus, both at zero pressure and 0 K.", "In our tests, two codes' Grüneisen parameters differed by up to 0.15 for lines above 170 cm⁻¹, and mostly by up to 0.4 for those from 90 to 150, and none under 90 was compared. For a line near 90 cm⁻¹ that pressure softens fast, they were −5.9 and −4.4.", "Polar modes are taken at their transverse frequencies.", "The values leave out spin–orbit coupling.", "The remaining notes are on the crystal's structure and ground state.", "In a wide-gap oxide of Ti, V, Nb, Ta, Mo or W, the gap in r²SCAN is typically 0 to 15% below the measured edge of absorption, by our tests."], "values": {"highest_mode_slope_cm-1_per_GPa": 2.6, "highest_mode_gruneisen_parameter": 0.24, "least_gruneisen_parameter_of_modes_from_50_cm-1": -0.3, "modes": [{"frequency_cm-1": 85, "symmetry": "Bg", "allowed_in": "Raman", "gruneisen_parameter": -0.3, "slope_cm-1_per_GPa": -0.3, "kinetic_energy_and_motion": "W 84%; shifts WO₄ groups"}, {"frequency_cm-1": 119, "symmetry": "Eg", "allowed_in": "Raman", "gruneisen_parameter": 1.4, "slope_cm-1_per_GPa": 2.0, "kinetic_energy_and_motion": "W 81%, O 17%; shifts WO₄ groups"}, {"frequency_cm-1": 144, "symmetry": "Eu", "allowed_in": "infrared", "gruneisen_parameter": -0.3, "slope_cm-1_per_GPa": -0.5, "kinetic_energy_and_motion": "O 95%; turns WO₄ groups"}, {"frequency_cm-1": 177, "symmetry": "Au", "allowed_in": "infrared", "gruneisen_parameter": 1.43, "slope_cm-1_per_GPa": 3.0, "kinetic_energy_and_motion": "Ca 61%, W 23%, O 16%"}, {"frequency_cm-1": 195, "symmetry": "Eg", "allowed_in": "Raman", "gruneisen_parameter": 2.3, "slope_cm-1_per_GPa": 5.3, "kinetic_energy_and_motion": "Ca 94%"}, {"frequency_cm-1": 201, "symmetry": "Eu", "allowed_in": "infrared", "gruneisen_parameter": 2.51, "slope_cm-1_per_GPa": 6.0, "kinetic_energy_and_motion": "Ca 83%"}, {"frequency_cm-1": 216, "symmetry": "Ag", "allowed_in": "Raman", "gruneisen_parameter": 1.63, "slope_cm-1_per_GPa": 4.2, "kinetic_energy_and_motion": "O 100%; turns WO₄ groups"}, {"frequency_cm-1": 223, "symmetry": "Bg", "allowed_in": "Raman", "gruneisen_parameter": 2.54, "slope_cm-1_per_GPa": 6.7, "kinetic_energy_and_motion": "Ca 94%"}, {"frequency_cm-1": 240, "symmetry": "Au", "allowed_in": "infrared", "gruneisen_parameter": 0.5, "slope_cm-1_per_GPa": 1.4, "kinetic_energy_and_motion": "O 75%, Ca 24%; bends WO₄ groups"}, {"frequency_cm-1": 271, "symmetry": "Bu", "allowed_in": "neither Raman nor infrared", "gruneisen_parameter": 0.42, "slope_cm-1_per_GPa": 1.4, "kinetic_energy_and_motion": "O 100%; turns WO₄ groups"}, {"frequency_cm-1": 277, "symmetry": "Eg", "allowed_in": "Raman", "gruneisen_parameter": 2.2, "slope_cm-1_per_GPa": 7.3, "kinetic_energy_and_motion": "O 93%; turns WO₄ groups"}, {"frequency_cm-1": 306, "symmetry": "Eu", "allowed_in": "infrared", "gruneisen_parameter": 1.21, "slope_cm-1_per_GPa": 4.4, "kinetic_energy_and_motion": "O 90%; bends WO₄ groups"}, {"frequency_cm-1": 333, "symmetry": "Bg", "allowed_in": "Raman", "gruneisen_parameter": 1.02, "slope_cm-1_per_GPa": 4.0, "kinetic_energy_and_motion": "O 96%; bends WO₄ groups"}, {"frequency_cm-1": 333, "symmetry": "Ag", "allowed_in": "Raman", "gruneisen_parameter": 0.64, "slope_cm-1_per_GPa": 2.5, "kinetic_energy_and_motion": "O 100%; bends WO₄ groups"}, {"frequency_cm-1": 403, "symmetry": "Bg", "allowed_in": "Raman", "gruneisen_parameter": 0.81, "slope_cm-1_per_GPa": 3.9, "kinetic_energy_and_motion": "O 97%; bends WO₄ groups"}, {"frequency_cm-1": 406, "symmetry": "Eg", "allowed_in": "Raman", "gruneisen_parameter": 0.95, "slope_cm-1_per_GPa": 4.6, "kinetic_energy_and_motion": "O 96%; bends WO₄ groups"}, {"frequency_cm-1": 436, "symmetry": "Au", "allowed_in": "infrared", "gruneisen_parameter": 0.96, "slope_cm-1_per_GPa": 5.0, "kinetic_energy_and_motion": "O 97%; bends WO₄ groups"}, {"frequency_cm-1": 441, "symmetry": "Bu", "allowed_in": "neither Raman nor infrared", "gruneisen_parameter": 1.22, "slope_cm-1_per_GPa": 6.4, "kinetic_energy_and_motion": "O 100%; bends WO₄ groups"}, {"frequency_cm-1": 785, "symmetry": "Au", "allowed_in": "infrared", "gruneisen_parameter": 0.23, "slope_cm-1_per_GPa": 2.2, "kinetic_energy_and_motion": "O 90%; stretches W–O antisymmetrically"}, {"frequency_cm-1": 794, "symmetry": "Eu", "allowed_in": "infrared", "gruneisen_parameter": 0.24, "slope_cm-1_per_GPa": 2.2, "kinetic_energy_and_motion": "O 87%; stretches W–O antisymmetrically"}, {"frequency_cm-1": 799, "symmetry": "Eg", "allowed_in": "Raman", "gruneisen_parameter": 0.35, "slope_cm-1_per_GPa": 3.3, "kinetic_energy_and_motion": "O 89%; stretches W–O antisymmetrically"}, {"frequency_cm-1": 840, "symmetry": "Bg", "allowed_in": "Raman", "gruneisen_parameter": 0.24, "slope_cm-1_per_GPa": 2.4, "kinetic_energy_and_motion": "O 87%; stretches W–O antisymmetrically"}, {"frequency_cm-1": 920, "symmetry": "Ag", "allowed_in": "Raman", "gruneisen_parameter": 0.17, "slope_cm-1_per_GPa": 1.9, "kinetic_energy_and_motion": "O 100%; stretches W–O symmetrically"}, {"frequency_cm-1": 925, "symmetry": "Bu", "allowed_in": "neither Raman nor infrared", "gruneisen_parameter": 0.24, "slope_cm-1_per_GPa": 2.6, "kinetic_energy_and_motion": "O 100%; stretches W–O symmetrically"}], "bulk_modulus_GPa": 84, "percent_change_of_axes_for_1_percent_of_volume": {"a": 0.3, "c": 0.41}}, "measured": ["The measured highest Raman-active phonon that isn't an LO mode is 910 cm⁻¹, by Raman scattering, on a single crystal (Frank et al., Crystals, 2019).", "A measured frequency includes anharmonicity, which a harmonic one leaves out, and a mode that the measurement doesn't see can lie higher.", "Measured: bulk modulus 80.54 GPa (tetragonal, 293 K, Hill average of measured adiabatic single-crystal elastic constants).", "Measured: bulk modulus 77.28 GPa (tetragonal, 295 K, adiabatic, Hill average of single-crystal elastic constants)."], "structure": {"origin_choice": 2, "cell": {"a": 5.243, "c": 11.341}, "sites": [["Ca", "4a", 0, 0.25, 0.125], ["W", "4b", 0, 0.25, 0.625], ["O", "16f", 0.1535, 0.0087, 0.711]], "relaxed_in": "r²SCAN", "starting_structure": "a calculated one from the Materials Project"}, "ground_state": {"method": "r²SCAN", "program": "dft", "energy_above_hull_meV_per_atom": 0, "magnetic_order": "none"}, "notes_on_the_results": {"notes": ["This crystal's measured slopes, matched by symmetry and frequency, are as quoted by Manjón et al. (arXiv:cond-mat/0605647). A measured slope is often that of a straight line over several GPa, which can differ much from the slope at zero pressure, and from one experiment to another.", "A separate calculation of its harmonic spectrum, by frozen waves, found no imaginary mode at its own wavevectors.", "The remaining notes are on the crystal's structure and ground state.", "The crystal's relaxation began in space group C2/c with 12 atoms in the primitive cell, and ended within 0.03 Å of the higher symmetry of space group I4_1/a.", "An estimate puts this formula's other structure higher. It rests on a stored DFT result in the DFT code's r²SCAN+rVV10, shifted by a fit to the scale of the DFT code's r²SCAN. Only the shift depends on a structure that a learned potential relaxed."]}, "run_times": {"this_property": ["r²SCAN relaxation in a fixed cell, 7 runs (12 atoms, 245 k-points): from 7 s (1 step) to 17 s (5 steps) on 16 vCPUs (AMD EPYC), summing to 82 s.", "r²SCAN DFPT Γ-point phonons with their ground state, 2 runs (12 atoms, 60 k-points): 15 to 16 s each on 16 vCPUs (AMD EPYC).", "r²SCAN DFPT Γ-point phonons with their ground state (12 atoms, 60 k-points): 2.0 min on 16 vCPUs (AMD EPYC).", "Together these used 63 vCPU-minutes."]}}